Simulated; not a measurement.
{"formula": "GeTe", "space_group": "Pmmn", "property": "Bader charges", "method": {"name": "r²SCAN+rVV10, with Bader's analysis of the density", "program": "our DFT code", "known_error": "In our tests on over 100 crystals, our DFT code's and VASP's mean charges of an element differed by 0.01 e in the median, and by about 0.3 e at most, in perchlorates, where our DFT code's match a calculation with all the electrons."}, "notes": ["A Bader charge is not an oxidation state: in a salt it's usually smaller, and in an alloy it also counts how the atoms share the space.", "Our own script averages the atoms' charges, and gives any maximum of the density on a bond between two like atoms of a non-metal or metalloid to those atoms.", "The values leave out spin–orbit coupling."], "caution": "The crystal's structure or ground state is in some doubt; see the notes after the results.", "values": {"mean_charges_e": {"Ge": 0.42, "Te": -0.42}, "mean_basin_volumes_Å3": {"Ge": 20.4, "Te": 33.0}}, "structure": {"origin_choice": 2, "cell": {"a": 4.188, "b": 5.954, "c": 4.285}, "sites": [["Ge", "2a", 0.25, 0.25, 0.1928], ["Te", "2b", 0.25, 0.75, 0.2515]], "relaxed_in": "r²SCAN+rVV10", "starting_structure": "a calculated one from the Alexandria database"}, "ground_state": {"method": "r²SCAN+rVV10", "program": "our DFT code", "energy_above_hull_meV_per_atom": 46, "magnetic_order": "none"}, "notes_on_the_results": {"notes": ["The remaining notes are on the crystal's structure and ground state.", "The crystal lies 46 meV per atom above another structure of this formula, one from Alexandria in space group R-3m, whose strongest bonds, judged by their lengths, form layers.", "Another structure of this formula, one from the Materials Project in space group R3m, lies 21 meV per atom below the crystal.", "In r²SCAN+rVV10, a gap as narrow as this crystal's is often half the real one, or less."]}, "run_times": {"this_property": ["Our DFT code, r²SCAN+rVV10 single point with Bader charges (4 atoms, 350 k-points): 27 s on 4 vCPUs (AMD EPYC)."]}}